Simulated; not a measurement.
{"material": "amorphous Si₀.₉Ba₀.₁O₁.₆₃N₀.₁₈ on GaN", "family": "amorphous insulators on GaN and silicon carbide", "design": {"channel": "GaN", "host": "Si", "guest": "Ba", "share": 0.1, "nitrogen": 0.1}, "what": "one cell of amorphous Si₀.₉Ba₀.₁O₁.₆₃N₀.₁₈", "formula": "Ba4N8O66Si37", "method": "Quenched from the melt with the learned potential PET-MAD, which also gave the vibrations, and relaxed with its cell in r²SCAN (our DFT code). The gap with vibrations is from one snapshot, so its difference from the gap at rest is noisy. A gap is at Γ. It passes over one filled level for every 20 anions, and up to as many empty ones that are spread over fewer than ten atoms. The optical permittivity is from r²SCAN in VASP.", "check_against_measurements": {"summary": "Barriers for holes were compared with 18 photoemission values from three groups, mostly of simple oxides on GaN. A change of insulator within one group's values was 0.63 eV off, against 1.03 eV for predicting no change, but among the metal oxides alone it was hardly better than predicting no change. Barriers for electrons failed the same check (1.6 eV off, no better than no change), and oxynitrides, the interface's own dipole and the other properties are unchecked.", "properties": {"barrier for holes": {"bar": "missed, with an error in a change of 0.63 eV, where 0.5 was allowed and predicting no change gives 1.03", "least_change_taken_as_resolved": "0.65 eV"}}, "failed": {"barrier for electrons": "an error in a change of 1.63 eV, against a bar of 0.50 and 1.60 for predicting no change"}}, "known_limit": "Against 12 measured cases on GaN and SiC, ten of this method's conduction edges were within about 0.8 eV, as often high as low. MgO's was about 3 eV too low, and that of an oxide of Al and Ti 1.5 eV too high. So a change in the barrier for electrons between insulators was no better than predicting none.", "caveats": ["By our own rule, a cell is partly crystallised if its cations' strongest Bragg peak is over half a perfect crystal's. Glassy ones have 0.15 to 0.4 of it, and some lie between.", "The hybrid's gaps of these glasses can miss those of real films by about 2 eV either way. Silica's is 9.9 eV against a measured 8.9 (Afanas'ev and Stesmans, 2000), and MgO's barriers on GaN are 2.3 eV for holes and 0.1 for electrons, against a measured 1.2 and 2.8 (Supardan and colleagues, 2019)."], "quench_ps": 14.1, "partly_crystallised": false, "density_g_cm3": 2.752, "optical_permittivity_zz": 2.466, "gap_ev": {"r2scan": 4.523, "hse06": 5.448, "dielectric_dependent_pbe0": 7.611, "dielectric_dependent_pbe0_with_vibrations": 7.269}, "cations": {"Ba": {"anions_around": 5.25, "median_bond_angstrom": 2.801}, "Si": {"anions_around": 4.0, "median_bond_angstrom": 1.63}}, "largest_force_left_ev_angstrom": 0.045, "structure_from_learned_potential": {"lattice_angstrom": [[11.861, 0.0, 0.0], [0.0, 11.861, 0.0], [0.0, 0.0, 11.861]], "sites_fractional": [["N", 0.7156, 0.3252, 0.9603], ["Si", 0.9384, 0.888, 0.1619], ["Si", 0.0386, 0.1096, 0.6977], ["O", 0.2985, 0.7996, 0.241], ["O", 0.8796, 0.6209, 0.5147], ["N", 0.6878, 0.1085, 0.6066], ["O", 0.4453, 0.9667, 0.2703], ["Si", 0.8431, 0.6545, 0.2284], ["O", 0.2292, 0.6535, 0.3961], ["O", 0.0926, 0.6447, 0.5705], ["N", 0.7059, 0.0801, 0.844], ["O", 0.7647, 0.9188, 0.6894], ["O", 0.1826, 0.3964, 0.8116], ["O", 0.9498, 0.6466, 0.7387], ["O", 0.2482, 0.7309, 0.0089], ["Si", 0.3867, 0.3506, 0.391], ["O", 0.9301, 0.3705, 0.7859], ["O", 0.1968, 0.2675, 0.1667], ["O", 0.8878, 0.1886, 0.9068], ["Si", 0.1392, 0.2405, 0.0442], ["Si", 0.9129, 0.4112, 0.2753], ["Si", 0.1466, 0.9076, 0.4285], ["Si", 0.542, 0.5694, 0.3776], ["O", 0.9368, 0.8124, 0.5882], ["Si", 0.6585, 0.4454, 0.9037], ["O", 0.2571, 0.3784, 0.3474], ["Si", 0.3947, 0.3071, 0.646], ["Si", 0.9652, 0.6778, 0.6043], ["Si", 0.2129, 0.2653, 0.8221], ["O", 0.9206, 0.5476, 0.2576], ["O", 0.5205, 0.7009, 0.3909], ["O", 0.4765, 0.8452, 0.6592], ["O", 0.835, 0.387, 0.3852], ["O", 0.0647, 0.8178, 0.7961], ["O", 0.393, 0.4408, 0.6787], ["Ba", 0.4658, 0.1543, 0.1429], ["O", 0.4318, 0.8494, 0.9842], ["O", 0.8199, 0.4415, 0.6015], ["O", 0.1942, 0.8343, 0.532], ["Si", 0.7524, 0.1809, 0.9295], ["O", 0.0548, 0.1784, 0.5802], ["Si", 0.8095, 0.4056, 0.7321], ["N", 0.2937, 0.8201, 0.7898], ["O", 0.3033, 0.2365, 0.7256], ["Ba", 0.603, 0.8855, 0.8604], ["N", 0.7326, 0.1609, 0.0795], ["N", 0.6749, 0.5425, 0.4448], ["O", 0.786, 0.7143, 0.3378], ["Si", 0.8471, 0.021, 0.359], ["Si", 0.8116, 0.864, 0.5737], ["Si", 0.4406, 0.5149, 0.7836], ["Ba", 0.5281, 0.7814, 0.1778], ["O", 0.753, 0.4985, 0.8176], ["O", 0.4528, 0.4714, 0.4125], ["O", 0.7415, 0.6032, 0.1533], ["Si", 0.748, 0.3027, 0.1026], ["O", 0.2485, 0.2286, 0.9496], ["Si", 0.7468, 0.4206, 0.4853], ["Si", 0.2142, 0.5088, 0.8801], ["O", 0.6152, 0.5243, 0.0101], ["O", 0.2514, 0.9744, 0.3724], ["O", 0.7403, 0.043, 0.2752], ["O", 0.8443, 0.9559, 0.0903], ["N", 0.2088, 0.9421, 0.9351], ["O", 0.911, 0.1355, 0.4005], ["Si", 0.6458, 0.2397, 0.6265], ["Si", 0.6391, 0.5116, 0.1445], ["O", 0.6235, 0.962, 0.0959], ["O", 0.0307, 0.6813, 0.9679], ["O", 0.1564, 0.609, 0.8071], ["O", 0.0814, 0.2065, 0.7958], ["O", 0.1279, 0.1926, 0.369], ["Si", 0.3878, 0.7522, 0.6987], ["O", 0.0414, 0.3748, 0.2926], ["Si", 0.1575, 0.3048, 0.2935], ["O", 0.8033, 0.9488, 0.4667], ["Si", 0.039, 0.1335, 0.4518], ["O", 0.6549, 0.3781, 0.1725], ["O", 0.8622, 0.3438, 0.1667], ["Si", 0.7659, 0.0603, 0.7145], ["O", 0.7229, 0.2993, 0.7275], ["O", 0.063, 0.8988, 0.1084], ["O", 0.6586, 0.321, 0.5137], ["O", 0.1763, 0.524, 0.0105], ["O", 0.5462, 0.4416, 0.8271], ["Si", 0.3086, 0.8322, 0.9366], ["O", 0.1009, 0.8161, 0.3359], ["O", 0.7198, 0.7648, 0.5416], ["Si", 0.3157, 0.9374, 0.258], ["O", 0.1349, 0.6565, 0.1823], ["Si", 0.7337, 0.0275, 0.1342], ["O", 0.2609, 0.9992, 0.1478], ["O", 0.4462, 0.2655, 0.3074], ["O", 0.0946, 0.1093, 0.053], ["O", 0.3491, 0.5162, 0.8843], ["O", 0.9337, 0.9456, 0.2855], ["Si", 0.1907, 0.7246, 0.2854], ["Si", 0.9774, 0.2865, 0.8835], ["Si", 0.0464, 0.6868, 0.8298], ["Si", 0.1716, 0.9036, 0.7992], ["O", 0.9082, 0.0786, 0.7098], ["Ba", 0.5444, 0.9458, 0.4902], ["O", 0.1306, 0.0092, 0.7197], ["N", 0.0471, 0.3286, 0.9926], ["Si", 0.2104, 0.6971, 0.5261], ["O", 0.3637, 0.2936, 0.5155], ["O", 0.5149, 0.2491, 0.6682], ["O", 0.463, 0.6486, 0.7586], ["Si", 0.1435, 0.6516, 0.0456], ["Si", 0.1542, 0.9885, 0.0581], ["O", 0.5466, 0.5549, 0.2335], ["O", 0.058, 0.9987, 0.4692], ["Si", 0.7581, 0.6592, 0.4608], ["O", 0.3179, 0.6775, 0.6044], ["O", 0.9071, 0.7549, 0.1643]]}, "structure_after_r2scan": {"lattice_angstrom": [[11.929, -0.04, -0.17], [-0.04, 11.888, -0.093], [-0.17, -0.093, 11.733]], "sites_fractional": [["N", 0.7105, 0.3233, 0.961], ["Si", 0.9366, 0.8859, 0.1588], ["Si", 0.0355, 0.1086, 0.6984], ["O", 0.3042, 0.7989, 0.2438], ["O", 0.8807, 0.6203, 0.508], ["N", 0.6839, 0.1092, 0.6026], ["O", 0.4506, 0.967, 0.2693], ["Si", 0.8414, 0.6544, 0.2261], ["O", 0.2292, 0.6546, 0.3963], ["O", 0.0925, 0.6468, 0.5682], ["N", 0.707, 0.0793, 0.8418], ["O", 0.7637, 0.9197, 0.6871], ["O", 0.1814, 0.3948, 0.8105], ["O", 0.9519, 0.6417, 0.735], ["O", 0.2506, 0.7312, 0.0098], ["Si", 0.3825, 0.3573, 0.3907], ["O", 0.9285, 0.3728, 0.7878], ["O", 0.1956, 0.267, 0.1714], ["O", 0.8865, 0.1927, 0.9071], ["Si", 0.14, 0.2398, 0.0454], ["Si", 0.9115, 0.4138, 0.2784], ["Si", 0.157, 0.9103, 0.4316], ["Si", 0.5407, 0.5712, 0.3771], ["O", 0.9375, 0.8117, 0.5903], ["Si", 0.6564, 0.4427, 0.9031], ["O", 0.2531, 0.3882, 0.3496], ["Si", 0.3916, 0.3069, 0.645], ["Si", 0.9662, 0.6773, 0.6013], ["Si", 0.2124, 0.2647, 0.8221], ["O", 0.9188, 0.5498, 0.2607], ["O", 0.5234, 0.7033, 0.3908], ["O", 0.4782, 0.8404, 0.6648], ["O", 0.8343, 0.3882, 0.3871], ["O", 0.0675, 0.8138, 0.7932], ["O", 0.386, 0.4404, 0.6787], ["Ba", 0.4621, 0.154, 0.1429], ["O", 0.4333, 0.8507, 0.9866], ["O", 0.8149, 0.4478, 0.6045], ["O", 0.1971, 0.8345, 0.5372], ["Si", 0.7525, 0.1812, 0.929], ["O", 0.0546, 0.179, 0.5829], ["Si", 0.8073, 0.4081, 0.7344], ["N", 0.2937, 0.8218, 0.7903], ["O", 0.3028, 0.2362, 0.7262], ["Ba", 0.6066, 0.8842, 0.8621], ["N", 0.735, 0.1603, 0.0792], ["N", 0.6745, 0.5429, 0.4409], ["O", 0.7834, 0.7168, 0.3339], ["Si", 0.8493, 0.0175, 0.3581], ["Si", 0.8137, 0.8636, 0.5735], ["Si", 0.4385, 0.5138, 0.7851], ["Ba", 0.531, 0.7816, 0.1753], ["O", 0.7525, 0.499, 0.8237], ["O", 0.4507, 0.477, 0.415], ["O", 0.738, 0.5994, 0.152], ["Si", 0.7444, 0.3022, 0.1044], ["O", 0.2483, 0.2286, 0.9515], ["Si", 0.7444, 0.4218, 0.4844], ["Si", 0.2171, 0.5071, 0.8801], ["O", 0.6075, 0.5185, 0.0097], ["O", 0.2663, 0.9727, 0.3821], ["O", 0.7421, 0.0396, 0.273], ["O", 0.843, 0.9548, 0.0863], ["N", 0.2095, 0.9411, 0.938], ["O", 0.9151, 0.1325, 0.3987], ["Si", 0.6428, 0.2403, 0.6226], ["Si", 0.6346, 0.5086, 0.1454], ["O", 0.624, 0.9611, 0.0896], ["O", 0.0336, 0.6783, 0.9648], ["O", 0.1608, 0.6073, 0.8057], ["O", 0.0794, 0.2068, 0.7973], ["O", 0.1298, 0.197, 0.3723], ["Si", 0.3872, 0.751, 0.7031], ["O", 0.0388, 0.376, 0.2961], ["Si", 0.1554, 0.3088, 0.2965], ["O", 0.8071, 0.9478, 0.4666], ["Si", 0.0429, 0.1347, 0.4518], ["O", 0.6525, 0.3764, 0.1753], ["O", 0.86, 0.3468, 0.1665], ["Si", 0.763, 0.0614, 0.7112], ["O", 0.7215, 0.3014, 0.726], ["O", 0.0593, 0.8989, 0.1056], ["O", 0.6567, 0.322, 0.5103], ["O", 0.1804, 0.5237, 0.0108], ["O", 0.5465, 0.4405, 0.8201], ["Si", 0.3093, 0.833, 0.9387], ["O", 0.1095, 0.8221, 0.3334], ["O", 0.7221, 0.7636, 0.5399], ["Si", 0.3212, 0.9367, 0.2618], ["O", 0.1358, 0.6586, 0.181], ["Si", 0.7344, 0.027, 0.1309], ["O", 0.2577, 0.998, 0.155], ["O", 0.4391, 0.2745, 0.303], ["O", 0.0954, 0.1086, 0.0515], ["O", 0.3518, 0.5107, 0.8885], ["O", 0.9336, 0.9402, 0.2858], ["Si", 0.1948, 0.727, 0.2852], ["Si", 0.9773, 0.2883, 0.8846], ["Si", 0.0504, 0.6836, 0.8268], ["Si", 0.1717, 0.9027, 0.7991], ["O", 0.9054, 0.0801, 0.7068], ["Ba", 0.5467, 0.931, 0.4902], ["O", 0.126, 0.0083, 0.7218], ["N", 0.0501, 0.3298, 0.995], ["Si", 0.2103, 0.6972, 0.5274], ["O", 0.3593, 0.2954, 0.5124], ["O", 0.5131, 0.2513, 0.6647], ["O", 0.4594, 0.6478, 0.7667], ["Si", 0.1469, 0.6513, 0.044], ["Si", 0.1524, 0.9875, 0.0601], ["O", 0.5428, 0.5539, 0.2319], ["O", 0.0691, 0.002, 0.4675], ["Si", 0.7583, 0.6592, 0.4563], ["O", 0.3184, 0.6742, 0.6061], ["O", 0.9035, 0.7527, 0.159]]}, "run_times": ["r²SCAN and HSE06 on the channel's crystal in our DFT code (4 atoms): 11 s on 16 vCPUs (Intel Xeon).", "melt, quench and vibrations of the glass with PET-MAD, 6 runs (115 atoms): 1,349 to 2,740 s each on 4 vCPUs (AMD EPYC, Intel Xeon).", "r²SCAN relaxation of the glass in our DFT code, 6 runs (115 atoms): 161 to 673 s each on 16 vCPUs (Intel Xeon).", "levels of the glass in our DFT code, once with HSE06 and twice with dielectric-dependent PBE0, 6 runs (115 atoms): 286 to 429 s each on 16 vCPUs (Intel Xeon).", "melt and quench of the insulator on the channel with PET-MAD, 10 runs (295 atoms): 573 to 3,715 s each on 16 vCPUs (AMD EPYC, Intel Xeon).", "r²SCAN relaxation of the stack in our DFT code, 10 runs (385 atoms): 445 to 1,154 s each on 16 vCPUs (Intel Xeon)."]}